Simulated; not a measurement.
{"formula": "Y2MoO3(SeO3)3", "space_group": "P-1", "property": "dielectric response", "method": {"name": "r²SCAN perturbation theory, at 0 K", "program": "dft", "known_error": "In our tests against measurements, in r²SCAN, electronic permittivities under 5, in transition metals' compounds, were typically 10% off (4 crystals), and static ones under 20 were 4% off (85, mostly measured at room temperature)."}, "notes": ["The indices and the reflectance, at normal incidence, hold well below the gap and above the vibrations, and the polarisability is by Clausius and Mossotti's relation. A single permittivity is a mean over directions, and the single index and the reflectance follow from the mean electronic permittivity. The principal indices are listed lowest first, and the birefringence is their spread.", "Tensors have x along a and y in the plane of a and b, and a Born tensor is that of the atom at its site's listed position, with a row for each direction of the field. An element's sites are numbered in the structure's order.", "The listed frequencies are harmonic, at Γ and transverse, with each degenerate set given once. Stability away from Γ wasn't calculated.", "The remaining notes are on the crystal's structure and ground state.", "In a wide-gap oxide of Ti, V, Nb, Ta, Mo or W, the gap in r²SCAN is typically 0 to 15% below the measured edge of absorption, by our tests."], "structure": {"cell": {"a": 6.513, "b": 7.086, "c": 10.783, "alpha": 84.84, "beta": 73.19, "gamma": 86.46}, "sites": [["Y", "2i", 0.2027, 0.1825, 0.1686], ["Y", "2i", 0.2676, 0.3608, 0.4909], ["Mo", "2i", 0.2782, 0.1077, 0.7946], ["Se", "2i", 0.2026, 0.6604, 0.2167], ["Se", "2i", 0.2123, 0.8599, 0.5064], ["Se", "2i", 0.3424, 0.6368, 0.8578], ["O", "2i", 0.0402, 0.1916, 0.393], ["O", "2i", 0.0593, 0.8723, 0.1959], ["O", "2i", 0.0816, 0.6001, 0.3816], ["O", "2i", 0.1, 0.4996, 0.149], ["O", "2i", 0.1775, 0.8287, 0.8208], ["O", "2i", 0.2133, 0.1665, 0.9549], ["O", "2i", 0.2817, 0.0381, 0.5831], ["O", "2i", 0.3062, 0.3255, 0.7011], ["O", "2i", 0.3585, 0.662, 0.5403], ["O", "2i", 0.4269, 0.3453, 0.2706], ["O", "2i", 0.4499, 0.7282, 0.9617], ["O", "2i", 0.4533, 0.9752, 0.2323]], "relaxed_in": "r²SCAN", "starting_structure": "a measured one from the Crystallography Open Database"}, "values": {"static_permittivity": 10.8, "electronic_permittivity": 4.02, "ionic_permittivity": 6.79, "refractive_index": 2.0, "principal_refractive_indices": [1.928, 1.99, 2.093], "birefringence": 0.165, "reflectance_below_the_gap": 0.112, "electronic_polarisability_Å3_per_formula_unit": 28.4, "static_permittivity_tensor": [[10.4, -1.8, -0.1], [-1.8, 11.8, 0], [-0.1, 0, 10.2]], "electronic_permittivity_tensor": [[3.96, -0.31, 0.03], [-0.31, 4.15, 0.04], [0.03, 0.04, 3.95]], "born_charges_e": [{"site": "Y1", "mean": 4.38, "tensor": [[4.59, 0.01, -0.24], [-0.03, 4.29, -0.15], [0.11, 0.2, 4.26]]}, {"site": "Y2", "mean": 4.27, "tensor": [[4.06, -0.04, 0.01], [-0.28, 4.19, -0.45], [-0.08, -0.19, 4.54]]}, {"site": "Mo", "mean": 5.15, "tensor": [[5.07, -1.41, 0.28], [-1.1, 5.01, 0.2], [-0.15, -0.41, 5.37]]}, {"site": "Se1", "mean": 3.33, "tensor": [[2.15, -0.85, 0.27], [-0.43, 3.97, 0.09], [0.01, 0, 3.86]]}, {"site": "Se2", "mean": 3.16, "tensor": [[3.53, 0.08, -0.2], [0.03, 3.76, 0.44], [-0.04, 0.74, 2.2]]}, {"site": "Se3", "mean": 2.97, "tensor": [[3.15, -0.67, -0.04], [-0.98, 2.79, 0.2], [0.24, 0.2, 2.98]]}, {"site": "O1", "mean": -1.99, "tensor": [[-2.52, -0.34, 1.1], [-0.13, -1.3, -0.03], [0.4, 0.03, -2.14]]}, {"site": "O2", "mean": -2.18, "tensor": [[-2.78, 0.75, 0], [1.34, -2.81, 0.12], [-0.07, 0.37, -0.97]]}, {"site": "O3", "mean": -2.15, "tensor": [[-1.56, 0.19, -0.15], [0.28, -1.61, 0.16], [0.54, 0.19, -3.3]]}, {"site": "O4", "mean": -1.77, "tensor": [[-1.17, -0.07, -0.01], [-0.55, -2.81, -0.38], [-0.42, -0.66, -1.32]]}, {"site": "O5", "mean": -2.08, "tensor": [[-2.14, 1.07, -0.28], [0.36, -3.16, 0.49], [-0.09, 0.59, -0.96]]}, {"site": "O6", "mean": -1.9, "tensor": [[-0.83, -0.08, -0.2], [-0.02, -0.87, -0.8], [-0.35, -0.79, -4.0]]}, {"site": "O7", "mean": -1.91, "tensor": [[-1.36, -0.62, -0.69], [-0.65, -2.45, -0.9], [-0.44, -0.5, -1.92]]}, {"site": "O8", "mean": -1.8, "tensor": [[-0.95, 0.24, -0.59], [0.11, -2.3, 1.15], [-0.39, 1.07, -2.16]]}, {"site": "O9", "mean": -1.99, "tensor": [[-2.2, 0.79, -0.25], [0.63, -2.78, 0.25], [0.14, -0.28, -0.98]]}, {"site": "O10", "mean": -2.01, "tensor": [[-2.0, 0.24, 0.74], [0.49, -1.44, -0.54], [0.8, -0.07, -2.58]]}, {"site": "O11", "mean": -1.56, "tensor": [[-1.71, -0.39, 0], [-0.15, -0.99, 0.2], [-0.58, -0.46, -1.99]]}, {"site": "O12", "mean": -1.91, "tensor": [[-3.34, 1.08, 0.25], [1.1, -1.49, -0.05], [0.35, -0.05, -0.9]]}], "infrared_active_frequencies_cm-1": [82, 87, 110, 130, 142, 147, 158, 159, 169, 184, 189, 195, 199, 205, 209, 217, 223, 236, 243, 251, 256, 272, 281, 296, 311, 319, 336, 352, 365, 372, 383, 401, 416, 423, 446, 475, 487, 504, 522, 568, 627, 659, 670, 685, 728, 778, 815, 829, 840, 860, 940], "permittivity_that_each_adds": [0.17, 0.03, 0.03, 0.04, 0.25, 0.29, 0.39, 0.05, 0.07, 0.07, 0.61, 0.08, 0.21, 0.4, 0.04, 0.2, 0.34, 0.02, 0.18, 0.11, 0.29, 0.2, 0.08, 0.14, 0.09, 0.06, 0.11, 0.11, 0.08, 0.07, 0.07, 0.06, 0.0, 0.1, 0.04, 0.12, 0.09, 0.06, 0.13, 0.36, 0.19, 0.22, 0.16, 0.09, 0.05, 0.04, 0.01, 0.06, 0.07, 0.07, 0.03], "other_optical_frequencies_cm-1": [61, 78, 89, 108, 117, 128, 131, 142, 144, 150, 159, 173, 183, 187, 194, 202, 208, 217, 220, 228, 233, 245, 261, 265, 277, 286, 296, 302, 326, 348, 356, 360, 370, 385, 401, 409, 419, 431, 474, 479, 507, 518, 570, 653, 668, 693, 697, 742, 782, 809, 826, 837, 876, 935], "highest_polar_longitudinal_frequency_cm-1": 963}, "ground_state": {"method": "r²SCAN", "program": "dft", "energy_above_hull_meV_per_atom": 0, "magnetic_order": "none"}, "notes_on_the_results": {"notes": ["Of the 6.79 that the ions add to the mean permittivity, 0.61 comes from the vibration at 189 cm⁻¹ (kinetic energy 52% Y, 30% O and 17% Se). The lowest vibration that adds 0.1 or more is at 82 cm⁻¹ (40% Y, 33% Se and 24% O), and adds 0.17. The polar vibrations' mean frequency, weighted by what each adds and taken over inverse squares, is 211 cm⁻¹.", "The lowest optical vibration's kinetic energy is 33% Se, 28% O, 20% Mo and 18% Y, and the highest one's 93% O.", "The structure's symmetry forbids piezoelectricity."]}, "run_times": {"this_property": ["r²SCAN DFPT Γ-point phonons, permittivity and Born charges with their ground state (36 atoms, 24 k-points, further k-points of its own for the field's response): 2.1 min on 16 vCPUs (AMD EPYC)."]}}